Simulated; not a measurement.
{"formula": "MgCoP2O7", "space_group": "C2", "property": "refractive index and optical absorption", "method": {"name": "r²SCAN+U by independent particles, moved to HSE06's gap, without excitons, local fields, phonons or spin–orbit coupling", "program": "dft", "known_error": "We have no test on magnets, and in our tests on 54 other crystals with direct gaps over 1.2 eV, it missed the refractive index measured below the gap by 3% on average."}, "notes": ["In a magnet one shift for all transitions is crude, and those within an ion's own shell, which colour many such crystals, are missing.", "The onsets share the error of HSE06's gap. In our tests on 44 magnetic insulators of 3d metals, HSE06 missed the measured gap, mostly an edge of absorption, by 0.7 eV on average, and was usually too wide.", "The remaining notes are on the crystal's structure and ground state.", "In our tests on oxides, the gap in r²SCAN with a U missed measured ones by 0.5 eV on average, and was about as often too wide as too narrow.", "r²SCAN+U can choose the wrong magnetic order, or give one to a crystal that really has none."], "values": {"refractive_index_at_long_wavelengths": 1.67, "electronic_permittivity": 2.79, "refractive_index_at_589_nm": 1.68, "refractive_index_at_589_nm_by_polarisation": {"at 19° from c": 1.68, "along b": 1.69, "at 32° from a": 1.69}, "birefringence_at_long_wavelengths": 0.011, "birefringence_at_589_nm": 0.012, "abbe_number": 69, "onset_of_direct_absorption_at_1_per_μm_eV": 5.05, "onset_above_band_gap_eV": 0.03, "onset_of_direct_absorption_at_10_per_μm_eV": 6.9, "direct_absorption_at_589_nm_per_μm": 0, "efficiency_of_an_ideal_solar_cell_0.5_μm_thick_by_direct_absorption_percent": 0.0}, "structure": {"cell": {"a": 6.492, "b": 8.298, "c": 4.509, "beta": 103.4}, "sites": [["Mg", "2a", 0, 0, 0], ["Co", "2a", 0, 0.6224, 0], ["P", "4c", 0.2183, 0.3165, 0.4072], ["O", "2b", 0, 0.3363, 0.5], ["O", "4c", 0.1212, 0.8126, 0.2872], ["O", "4c", 0.2154, 0.1629, 0.2242], ["O", "4c", 0.2364, 0.4671, 0.2195]], "relaxed_in": "r²SCAN+U (U = 2.3 eV on Co)", "starting_structure": "a calculated one from the Materials Project"}, "ground_state": {"method": "r²SCAN+U", "program": "dft", "energy_above_hull_meV_per_atom": 5, "magnetic_order": "antiferromagnetic"}, "notes_on_the_results": {"notes": ["Every transition is moved up by 1.16 eV, which makes the least direct gap 5.05 eV, as in HSE06. The band gap in HSE06 is 5.02 eV, and without phonons nothing is absorbed between the two.", "The transition across r²SCAN+U's least direct gap is weak: its Kane energy 2|p|²/m is 0.03 eV, as a mean over polarisations. No transition at that point up to 3.0 eV higher has a mean Kane energy of 1 eV.", "Some polarisation reaches 1 per μm at 5.05 eV, and at 5.31 eV all of them do, a spread of 0.26 eV. The first polarisation lies nearly perpendicular to the bc plane and the last at 48° from c, 35° apart. In between, the strongest absorption falls back to 0.02 per μm, at 5.23 eV.", "Up to 12 eV, the mean ε₂, smoothed, has a peak of 0.58 at 7.3 eV."]}, "run_times": {"this_property": ["HSE06 single point with band energies (22 atoms, 30 k-points, bands at 5 k-points, spin-polarised): 53 s on 16 vCPUs (AMD EPYC).", "r²SCAN+U single point with independent-particle optics, 2 runs (22 atoms, 180 k-points, spin-polarised): 43 s (1 k-point for the optics, 45 empty bands) and 9.7 min (66 empty bands) on 16 vCPUs (AMD EPYC).", "Together these used 3.0 vCPU-hours."]}}